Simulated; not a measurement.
{"formula": "WNi5Ir6", "space_group": "Immm", "property": "band gap", "method": {"name": "HSE06, without phonons or spin–orbit coupling", "program": "dft", "known_error": "In our tests HSE06 closed several narrow gaps, of up to 0.3 eV, and an optical one of 0.75 eV. A zero can also be false where the real crystal has a lower symmetry."}, "notes": ["The remaining notes are on the crystal's structure and ground state.", "r²SCAN can give a metal moments that are too large, or that the real one lacks, and can choose the wrong order."], "caution": "The crystal's structure or ground state is in some doubt; see the notes after the results.", "structure": {"cell": {"a": 3.809, "b": 7.124, "c": 11.405}, "sites": [["W", "2a", 0, 0, 0], ["Ni", "2d", 0.5, 0, 0.5], ["Ni", "4i", 0, 0, 0.3326], ["Ni", "4j", 0.5, 0, 0.1597], ["Ir", "4h", 0, 0.2422, 0.5], ["Ir", "8l", 0, 0.2525, 0.1688]], "relaxed_in": "r²SCAN", "starting_structure": "a calculated one from the Alexandria database"}, "values": {"band_gap_eV": 0.0}, "ground_state": {"method": "r²SCAN", "program": "dft", "energy_above_hull_meV_per_atom": 79, "band_gap_eV": 0.0, "band_gap_with_spin_orbit_eV": 0.0, "magnetic_order": "ferrimagnetic", "kind_of_order_is_decided_in_this_method": false}, "notes_on_the_results": {"notes": ["Neither spin has a gap at the Fermi level in HSE06.", "The remaining notes are on the crystal's structure and ground state.", "The magnetic order is undecided, since the lowest states are too close to rank with confidence."]}, "run_times": {"this_property": ["HSE06 single point with band energies (12 atoms, 128 k-points, bands at 10 k-points, spin-polarised): 2.0 min on 16 vCPUs (AMD EPYC).", "HSE06 single point (12 atoms, 128 k-points, spin-polarised): 3.2 min on 16 vCPUs (Intel Xeon).", "Together these used 82 vCPU-minutes."]}}